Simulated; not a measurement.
{"formula": "BaIn2Br6", "space_group": "R3", "property": "refractive index and optical absorption", "method": {"name": "r²SCAN+rVV10 by independent particles, moved to HSE06's gap, without excitons, local fields, phonons or spin–orbit coupling", "program": "dft", "known_error": "In our tests on 54 crystals with direct gaps over 1.2 eV, it missed the refractive index measured below the gap by 3% on average, while Abbe numbers were about a quarter too high, and absorption near the edge was often only half the measured."}, "notes": ["The onsets share the error of HSE06's gap. In our tests on 31 oxides and halides of Zn, Cd, Ga, In, Ge, Sn or Sb, HSE06's gap was nearly always narrower than the measured one, by 0.55 eV on average.", "Coordinates of k are in the reciprocal axes of the conventional cell.", "The remaining notes are on the crystal's structure and ground state.", "The gap of a halide in r²SCAN+rVV10 is typically 25 to 35% too narrow, by our tests."], "caution": "The crystal's structure or ground state is in some doubt; see the notes after the results.", "values": {"refractive_index_at_long_wavelengths": 2.06, "electronic_permittivity": 4.23, "refractive_index_at_589_nm": 2.13, "refractive_index_at_589_nm_by_polarisation": {"across c": 2.14, "along c": 2.13}, "birefringence_at_long_wavelengths": 0.013, "birefringence_at_589_nm": 0.01, "abbe_number": 18, "onset_of_direct_absorption_at_1_per_μm_eV": 3.53, "onset_above_band_gap_eV": 0.67, "onset_of_direct_absorption_at_10_per_μm_eV": 4.0, "direct_absorption_at_589_nm_per_μm": 0, "efficiency_of_an_ideal_solar_cell_0.5_μm_thick_by_direct_absorption_percent": 0.8}, "structure": {"cell": {"a": 7.506, "c": 17.55}, "sites": [["Ba", "3a", 0, 0, 0], ["In", "3a", 0, 0, 0.2636], ["In", "3a", 0, 0, 0.5108], ["Br", "9b", 0.0039, 0.5701, 1.0163], ["Br", "9b", 0.1055, 0.3353, 0.8446]], "relaxed_in": "r²SCAN+rVV10", "starting_structure": "a calculated one from the Alexandria database"}, "ground_state": {"method": "r²SCAN+rVV10", "program": "dft", "energy_above_hull_meV_per_atom": 21, "magnetic_order": "none"}, "notes_on_the_results": {"notes": ["Every transition is moved up by 0.59 eV, which makes the least direct gap 3.53 eV, as in HSE06. The band gap in HSE06 is 2.86 eV, and without phonons nothing is absorbed between the two.", "The transition across r²SCAN+rVV10's least direct gap, at a point near k = (0.04, 0.08, 0.06), is weak: its Kane energy 2|p|²/m is 0.40 eV, as a mean over polarisations (0.43 across c and 0.33 along c). The first transition at that point whose mean Kane energy is 1 eV or more lies 0.44 eV higher.", "Up to 11 eV, the mean ε₂, smoothed by 0.1 eV, has peaks of 4.3 at 4.9 eV, 7.7 at 7.0 eV and 3.4 at 10.1 eV.", "Sunlight (AM1.5G) offers 2.7 mA/cm² above the band gap of 2.86 eV, of which a film 500 nm thick on a mirror, with no reflection at its front, absorbs 0.4 by direct transitions. With only the radiative loss of a perfect absorber with that gap, a film's efficiency would be 0.8%. With so indirect a gap a real film also absorbs with a phonon's help, as silicon does, and could be far more efficient.", "The remaining notes are on the crystal's structure and ground state.", "The crystal's relaxation moved far from the starting structure."]}, "run_times": {"this_property": ["HSE06 single point with band energies (9 atoms, 50 k-points, bands at 3 k-points): 27 s on 16 vCPUs (Intel Xeon).", "r²SCAN+rVV10 single point with independent-particle optics (9 atoms, 4×4×4 k-mesh, 94 bands, k·p interpolation between the k-points): 48 s on 4 vCPUs (Intel Xeon).", "r²SCAN+rVV10 single point with independent-particle optics (9 atoms, 4×4×4 k-mesh, 1 k-point for the optics, 26 empty bands): 45 s on 4 vCPUs (Intel Xeon).", "Together these used 13 vCPU-minutes."]}}